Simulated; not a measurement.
{"formula": "Mn4Sb3Te", "space_group": "P-6m2", "property": "Bader charges", "method": {"name": "r²SCAN, with Bader's analysis of the density", "program": "our DFT code", "known_error": "In our tests on over 100 crystals, our DFT code's and VASP's mean charges of an element differed by 0.01 e in the median, and by about 0.3 e at most, in perchlorates, where our DFT code's match a calculation with all the electrons."}, "notes": ["Sites are numbered by element in the order of the structure's list, and are given only where an element's atoms differ by 0.05 e or more.", "A Bader charge is not an oxidation state: in a salt it's usually smaller, and in an alloy it also counts how the atoms share the space.", "Our own script averages the atoms' charges, and gives any maximum of the density on a bond between two like atoms of a non-metal or metalloid to those atoms.", "Electrons between the atoms, as in an electride, count as an atom's unless the density has a maximum there.", "The values leave out spin–orbit coupling.", "The remaining notes are on the crystal's structure and ground state.", "r²SCAN can give a metal moments that are too large, or that the real one lacks, and can choose the wrong order.", "r²SCAN's large moments on Mn made several metals' volumes over 5% too large in our tests."], "caution": "The crystal's structure or ground state is in some doubt; see the notes after the results.", "values": {"mean_charges_e": {"Mn": 0.75, "Sb": -0.68, "Te": -0.94}, "charges_of_unlike_sites_e": {"Mn1": 0.64, "Mn2": 0.85, "Sb1": -0.58, "Sb2": -0.73}, "mean_basin_volumes_Å3": {"Mn": 13.8, "Sb": 30.4, "Te": 34.1}}, "structure": {"cell": {"a": 4.143, "c": 12.137}, "sites": [["Mn", "2g", 0, 0, 0.1209], ["Mn", "2g", 0, 0, 0.3679], ["Sb", "1c", "1/3", "2/3", 0], ["Sb", "2i", "2/3", "1/3", 0.2359], ["Te", "1d", "1/3", "2/3", 0.5]], "relaxed_in": "r²SCAN", "starting_structure": "a calculated one, made by putting other elements into a structure from the Materials Project or the Crystallography Open Database and relaxing it with the learned potential PET-OMat"}, "ground_state": {"method": "r²SCAN", "program": "our DFT code", "energy_above_hull_meV_per_atom": 49, "magnetic_order": "antiferromagnetic", "kind_of_order_is_decided_in_this_method": false}, "notes_on_the_results": {"notes": ["The remaining notes are on the crystal's structure and ground state.", "The magnetic order is undecided, since the lowest states are too close to rank with confidence."]}, "run_times": {"this_property": ["Our DFT code, r²SCAN single point with Bader charges (16 atoms, 432 k-points, spin-polarised): 51 s on 16 vCPUs (AMD EPYC)."]}}